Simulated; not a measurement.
{"formula": "Ba4Sb4Se11", "space_group": "Pnnm", "property": "Mössbauer parameters", "of": {"nucleus": "121Sb"}, "method": {"name": "r²SCAN+rVV10", "program": "dft", "known_error": "In our tests its isomer shifts missed 16 measured ones by 0.5 mm/s on average, and its quadrupole couplings missed 83 measured ones of various elements, three of them Sb's, by 10% in the median."}, "notes": ["The parameters are for atoms at rest. Velocities are for the γ ray of 37.13 keV. The coupling is eQVzz, for the ground level's tabulated quadrupole moment Q of −543 mb (Stone, IAEA, INDC(NDS)-0833, 2021). A site's number counts its element's sites in the structure's order.", "The isomer shift is against InSb, from the density at the nucleus by a straight line that is fitted to the measured shifts of 16 sites. In our tests that line put InSb itself at +0.47 mm/s, and not at zero. How well it ranks similar crystals hasn't been tested.", "Spin–orbit coupling is left out, which can move the gradients at and beside Sb. In our tests it moved some heavy elements' by next to nothing, and Bi's in Bi₂Se₃ by over half.", "The remaining notes are on the crystal's structure and ground state.", "The gap in r²SCAN+rVV10 is typically 20 to 30% too narrow, by our tests."], "values": {"sites": {"Sb1": {"isomer_shift_mm_per_s": -3.77, "quadrupole_coupling_mm_per_s": 8.98, "Vzz_1e21_V_per_m2": -20.5, "asymmetry": 0.2, "Vzz_axis": "at 61° to its shortest bond (to Se)"}, "Sb2": {"isomer_shift_mm_per_s": -3.88, "quadrupole_coupling_mm_per_s": 8.43, "Vzz_1e21_V_per_m2": -19.2, "asymmetry": 0.31, "Vzz_axis": "at 61° to its shortest bond (to Se)"}, "Sb3": {"isomer_shift_mm_per_s": -5.67, "quadrupole_coupling_mm_per_s": 11.41, "Vzz_1e21_V_per_m2": -26.0, "asymmetry": 0.23, "Vzz_axis": "towards a neighbouring Se"}, "Sb4": {"isomer_shift_mm_per_s": -4.91, "quadrupole_coupling_mm_per_s": 7.59, "Vzz_1e21_V_per_m2": -17.3, "asymmetry": 0.62, "Vzz_axis": "along a"}}, "mean_isomer_shift_mm_per_s": -4.56}, "structure": {"cell": {"a": 8.901, "b": 28.017, "c": 9.232}, "sites": [["Ba", "8h", 0.0693, 0.2089, 0.2479], ["Ba", "8h", 0.1501, 0.5597, 0.2469], ["Sb", "4g", 0.0352, 0.9271, 0], ["Sb", "4g", 0.1365, 0.3388, 0], ["Sb", "4g", 0.3702, 0.8433, 0], ["Sb", "4g", 0.4178, 0.4361, 0], ["Se", "4e", 0, 0, 0.2991], ["Se", "4g", 0.1023, 0.4707, 0], ["Se", "4g", 0.1996, 0.1269, 0], ["Se", "4g", 0.2249, 0.765, 0], ["Se", "4g", 0.294, 0.2616, 0], ["Se", "4g", 0.3485, 0.6184, 0], ["Se", "4g", 0.3953, 0.9733, 0], ["Se", "8h", 0.0401, 0.6757, 0.2209], ["Se", "8h", 0.1795, 0.8838, 0.2052]], "relaxed_in": "r²SCAN+rVV10", "starting_structure": "a calculated one from the Materials Project"}, "ground_state": {"method": "r²SCAN+rVV10", "program": "dft", "energy_above_hull_meV_per_atom": 0, "magnetic_order": "none"}, "notes_on_the_results": {"notes": ["By Löwdin's projections, Sb1's valence shell holds 1.78 s and 2.65 p electrons, of which the p orbital along the axis of Vzz holds 1.04 electrons, and the two across it 0.80 each on average; Sb2's valence shell holds 1.78 s and 2.63 p electrons, of which the p orbital along the axis of Vzz holds 1.03 electrons, and the two across it 0.80 each on average; Sb3's valence shell holds 1.85 s and 2.50 p electrons, of which the p orbital along the axis of Vzz holds 0.93 electrons, and the two across it 0.78 each on average. These counts move charge from anions to cations, so they compare only between sites with like neighbours, and to about 0.03 electron. In our tests such counts followed large changes of a gradient, but not always those of about 10%. In a few test crystals an s electron was worth about −19 mm/s of shift, and a p electron +1."]}, "run_times": {"this_property": ["r²SCAN+rVV10 single point with electric field gradients (76 atoms, 18 k-points): 3.0 min on 16 vCPUs (Intel Xeon).", "r²SCAN+rVV10 single point (76 atoms, 18 k-points): 5.1 min on 16 vCPUs (Intel Xeon).", "Together these used 2.2 vCPU-hours."]}}